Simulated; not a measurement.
{"series": "Pt on B's site in different crystals", "what_changes": "the host, in order of its band gap", "about": "These values are gathered from the members' own records, and the series may have further members that aren't given here. A pair of members is compared in the methods that have both. The methods disagree on it if two put it in opposite orders, each by more than any stated margin, and it's otherwise too close to tell if one is within that margin. Signs are counted likewise. A percentage is null where the mean size is within the margin. Agreement between methods doesn't show that they're right.", "quantities": [{"quantity": "the donor level, at which it stops being positive, in eV below the conduction-band bottom", "methods_and_checks": ["Each member is one guest atom in a supercell at one k-point, corrected for the cell's size, and usually by a larger cell in r²SCAN, which in narrow gaps has four. With VASP its structures were searched for in PBEsol and relaxed in r²SCAN, with rVV10 where that is named. The hybrids HSE06 and DD-RSH-CAM, in our DFT code, start mainly from those and from each other's, and r²SCAN's levels are set against HSE06's band edges, so the three aren't independent. Spin–orbit coupling is left out. Where an element has several sites, members may be on different ones. A value that isn't settled is left out, and the members' own records have further doubts. On 104 measured levels r²SCAN was 14% of the gap off on average, which passed our mark. It missed on 3d metals on a site and in Ge. On 105 measured levels HSE06 was 13% of the gap off on average, which passed our mark. It missed on 3d metals on a site, on interstitials and in Ge. On 98 measured levels DD-RSH-CAM was 16% of the gap off on average, which passed our mark. It missed on 3d metals on a site, on interstitials, in Ge, on single acceptors, on interstitial hydrogen and on 3d metals. The tests of the method as it's run here weren't blind: the calculation, and our rules for which values count, were refined after results on those cases had been seen, though nothing was fitted to them. In earlier blind tests against measurement, all three passed our mark on hydrogen and missed it on single donors, and r²SCAN passed it on 3d metals and missed it on single acceptors. A level in the gap is never negative, so the tally of signs says nothing here."], "members": [{"member": "BAs (F-43m)", "r²SCAN": 1.19, "HSE06": 1.27, "DD-RSH-CAM": 1.19}, {"member": "BP (F-43m)", "r²SCAN": 1.08, "HSE06": 1.18, "DD-RSH-CAM": 1.12}, {"member": "Al7BN8 (Cm)", "r²SCAN": 3.49, "HSE06": 3.71, "DD-RSH-CAM": 4.09}, {"member": "BN (P6_3/mmc)", "r²SCAN+rVV10": 3.64, "HSE06": 3.74, "DD-RSH-CAM": 4.39}, {"member": "BN (F-43m)", "r²SCAN": 3.82, "HSE06": 4.02, "DD-RSH-CAM": 4.46}], "agreement": {"margin": 0.05, "all methods": {"on_each_member's_sign": {"agree": 5, "disagree": 0}, "on_each_pair's_order": {"agree": 9, "disagree": 0, "too_close_to_tell": 1}}, "DD-RSH-CAM against HSE06": {"on_each_member's_sign": {"agree": 5, "disagree": 0}, "on_each_pair's_order": {"agree": 9, "disagree": 0, "too_close_to_tell": 1}, "mean_difference": 0.266, "mean_absolute_difference_as_percent_of_the_mean_size": 11.6, "mean_absolute_difference_in_changes_between_members_as_percent_of_their_mean_size": 24.0}, "r²SCAN against HSE06": {"on_each_member's_sign": {"agree": 4, "disagree": 0}, "on_each_pair's_order": {"agree": 6, "disagree": 0}, "mean_difference": -0.15, "mean_absolute_difference_as_percent_of_the_mean_size": 5.9, "mean_absolute_difference_in_changes_between_members_as_percent_of_their_mean_size": 4.7}}}, {"quantity": "the acceptor level, at which it turns negative, in eV above the valence-band top", "methods_and_checks": ["Each member is one guest atom in a supercell at one k-point, corrected for the cell's size, and usually by a larger cell in r²SCAN, which in narrow gaps has four. With VASP its structures were searched for in PBEsol and relaxed in r²SCAN, with rVV10 where that is named. The hybrids HSE06 and DD-RSH-CAM, in our DFT code, start mainly from those and from each other's, and r²SCAN's levels are set against HSE06's band edges, so the three aren't independent. Spin–orbit coupling is left out. Where an element has several sites, members may be on different ones. A value that isn't settled is left out, and the members' own records have further doubts. On 104 measured levels r²SCAN was 14% of the gap off on average, which passed our mark. It missed on 3d metals on a site and in Ge. On 105 measured levels HSE06 was 13% of the gap off on average, which passed our mark. It missed on 3d metals on a site, on interstitials and in Ge. On 98 measured levels DD-RSH-CAM was 16% of the gap off on average, which passed our mark. It missed on 3d metals on a site, on interstitials, in Ge, on single acceptors, on interstitial hydrogen and on 3d metals. The tests of the method as it's run here weren't blind: the calculation, and our rules for which values count, were refined after results on those cases had been seen, though nothing was fitted to them. In earlier blind tests against measurement, all three passed our mark on hydrogen and missed it on single donors, and r²SCAN passed it on 3d metals and missed it on single acceptors. A level in the gap is never negative, so the tally of signs says nothing here."], "members": [{"member": "BAs (F-43m)", "r²SCAN": 1.29, "HSE06": 1.2, "DD-RSH-CAM": 1.23}, {"member": "BP (F-43m)", "r²SCAN": 1.69, "HSE06": 1.56, "DD-RSH-CAM": 1.59}, {"member": "Al7BN8 (Cm)", "r²SCAN": 2.47, "HSE06": 2.22, "DD-RSH-CAM": 2.73}, {"member": "BN (P6_3/mmc)", "r²SCAN+rVV10": 3.14, "HSE06": 3.11, "DD-RSH-CAM": 3.72}, {"member": "BN (F-43m)", "r²SCAN": 3.8, "HSE06": 3.56, "DD-RSH-CAM": 4.05}], "agreement": {"margin": 0.05, "all methods": {"on_each_member's_sign": {"agree": 5, "disagree": 0}, "on_each_pair's_order": {"agree": 10, "disagree": 0}}, "DD-RSH-CAM against HSE06": {"on_each_member's_sign": {"agree": 5, "disagree": 0}, "on_each_pair's_order": {"agree": 10, "disagree": 0}, "mean_difference": 0.334, "mean_absolute_difference_as_percent_of_the_mean_size": 14.3, "mean_absolute_difference_in_changes_between_members_as_percent_of_their_mean_size": 26.2}, "r²SCAN against HSE06": {"on_each_member's_sign": {"agree": 4, "disagree": 0}, "on_each_pair's_order": {"agree": 6, "disagree": 0}, "mean_difference": 0.177, "mean_absolute_difference_as_percent_of_the_mean_size": 8.3, "mean_absolute_difference_in_changes_between_members_as_percent_of_their_mean_size": 7.6}}}, {"quantity": "formation energy from the elements at 0 K, with the Fermi level in mid-gap, in eV", "methods_and_checks": ["The guest comes from its element at 0 K, and any atom that it replaces returns to its own, so no compound limits their chemical potentials. The Fermi level is in the middle of HSE06's gap, and each method has its own lowest charge there. The elements have r²SCAN's structures and magnetic orders in each method, but for weak moments and moves worth under 0.05 eV, and any change that r²SCAN found in a larger supercell is added in each. Unless it's noted otherwise, the r²SCAN and rev-vdW-DF2 values are VASP's, shifted by our DFT code's difference from it on single points in r²SCAN. The HSE06 value comes from the same code and supercells as its levels, with no dispersion forces. The rev-vdW-DF2 value comes from single points in VASP on r²SCAN's structures and spins, at each charge within 0.5 eV of the lowest in r²SCAN. HSE06's and rev-vdW-DF2's formation energies haven't been checked against measurements."], "members": [{"member": "BAs (F-43m)", "note": "HSE06's value rests on elemental Pt, and a hybrid is poorly suited to a metal with partly filled d bands.", "r²SCAN": 2.82, "HSE06": 2.7, "rev-vdW-DF2": 2.94}, {"member": "BP (F-43m)", "note": "HSE06's value rests on elemental Pt, and a hybrid is poorly suited to a metal with partly filled d bands.", "r²SCAN": 3.56, "HSE06": 3.49, "rev-vdW-DF2": 3.63}, {"member": "Al7BN8 (Cm)", "note": "HSE06's value rests on elemental Pt, and a hybrid is poorly suited to a metal with partly filled d bands.", "r²SCAN": 4.44, "HSE06": 4.09, "rev-vdW-DF2": 4.5}, {"member": "BN (P6_3/mmc)", "note": "HSE06's value rests on elemental Pt, and a hybrid is poorly suited to a metal with partly filled d bands.", "r²SCAN+rVV10": 9.13, "HSE06": 9.18, "rev-vdW-DF2": 8.94}, {"member": "BN (F-43m)", "note": "HSE06's value rests on elemental Pt, and a hybrid is poorly suited to a metal with partly filled d bands.", "r²SCAN": 13.32, "HSE06": 13.07, "rev-vdW-DF2": 13.3}], "agreement": {"margin": 0.1, "all methods": {"on_each_member's_sign": {"agree": 5, "disagree": 0}, "on_each_pair's_order": {"agree": 10, "disagree": 0}}, "rev-vdW-DF2 against HSE06": {"on_each_member's_sign": {"agree": 5, "disagree": 0}, "on_each_pair's_order": {"agree": 10, "disagree": 0}, "mean_difference": 0.156, "mean_absolute_difference_as_percent_of_the_mean_size": 3.9, "mean_absolute_difference_in_changes_between_members_as_percent_of_their_mean_size": 5.3}, "r²SCAN against HSE06": {"on_each_member's_sign": {"agree": 4, "disagree": 0}, "on_each_pair's_order": {"agree": 6, "disagree": 0}, "mean_difference": 0.198, "mean_absolute_difference_as_percent_of_the_mean_size": 3.4, "mean_absolute_difference_in_changes_between_members_as_percent_of_their_mean_size": 3.1}}}]}